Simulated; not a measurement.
{"film": "HfSi", "face": "HfSi(210)", "precursor": "Hf(CH3O)(MeCp)2(CH3)", "co_reactants": ["SiHCl3", "H2"], "abbreviations": {"MeCpH": "1-methylcyclopentadiene, C6H8", "MeCp": "methylcyclopentadienyl, C6H7"}, "about": "A calculated cycle of thermal atomic layer deposition (ALD), in growth on one face of the film itself, so it says nothing of nucleation on another material. Its values are calculated, and use a measurement only where they say so. The precursor and the process may never have been tried, and volatility wasn't calculated. * marks an adsorbed species, (g) a gas and (s) a solid. Formulas show which atoms are joined, and no multiple bonds.", "caveat": "In rev-vdW-DF2's tests of this slab with Cl, CO and an adatom, a finer k-mesh than the energies' moved an energy of adsorption by up to 0.004 eV (0.2%), a wider cell (where the site was the same) by 0.009 eV (0.5%), and more held layers by 0.07 eV (4.1%), where the percentages are of those energies' mean size.", "series": ["Thermal ALD on HfSi(210) with SiHCl3 and then H2, in which the metal's precursor changes", "Thermal ALD on HfSi(210) from Hf(CH3O)(MeCp)2(CH3), in which the co-reactant changes", "Thermal ALD from Hf(CH3O)(MeCp)2(CH3) and SiHCl3 and then H2, in which the film or its face changes"], "conditions": "Hf(CH3O)(MeCp)2(CH3) at 10 Pa for 2 s, then SiHCl3 at 100 Pa for 10 s, then H2 at 100 Pa for 10 s, each followed by 5 s in vacuum.", "method": {"slab": "The slab was cut from the crystal at rev-vdW-DF2's lattice (a = 6.878, b = 3.778, c = 5.234 Å), and is 6.0 Å thick, with its lowest 42% of atoms held and Si outermost. In rev-vdW-DF2 it had the lowest surface energy of 39 endings of 9 low-index faces that aren't polar, each in its smallest cell, at chemical potentials midway between those of the film's equilibria with its two neighbouring solids.", "dft": "Plane-wave PAW DFT in our DFT code. Each adsorbed fragment and each step was calculated alone on a slab about 11 to 14 Å wide. Learned potentials proposed poses and paths, and rev-vdW-DF2 gave the structures and the adsorbates' harmonic vibrations. r²SCAN+rVV10, optB88-vdW and RPBE are single points on those. optB88-vdW is close kin to rev-vdW-DF2, so their agreement shows little. RPBE has no dispersion, and can leave a molecule unbound on those structures, which acts as a false barrier to its landing, so its kinetics means little for bulky precursors.", "network": "The steps were listed by rule: the loss of each ligand, the scissions of small fragments, chosen transfers of H and of ligands, and the ways to volatile products. A step outside that list may be faster. A metal complex or silane that any of our cycles doses is taken only in the pose in which it lands, even where a step makes it on the face. Some have a form that is lower by 0.2 to about 2 eV, so such a step can be far too slow. A larger ligand breaks down only by the one or two routes that a rough search with the learned potential PET-MAD found easiest, and takes H in one order. That choice matters: for one Ru precursor, adding other cycles' carbon fragments cut the growth 7 to 600 times, and the precursor's own deposition thousands of times.", "rates": "Harmonic transition-state theory, on the adsorbates' own modes less a saddle's lowest, with those under 50 cm⁻¹ raised to that, and ideal gases with their full entropy. There's no tunnelling, and equivalent paths count once. Diffusion and a molecule's landing in its adsorbed state are assumed to have no barrier. An atom joins or leaves a solid, with no barrier, as a bare adatom. On a flat face a lone one usually lies well above the solid, so the last ligand may leave more easily at a real step or island. A metal atom can also do so with one of the face's O, as at a kink, and in a further run with one halogen. Either can give etching, which may or may not be real. Where DFT's layers of a compound film's own elements, or of Al or Zn, gather into islands, atoms also pass straight between those and the solids, which can speed etching as well as growth, though a step's values are a lone adatom's. Other atoms first have to leave theirs.", "simulation": "Our own mean-field rate equations, with 15 sites a nm² and nothing fitted to measurements, ran from the clean face for up to 100 cycles. Residues can go on building up for thousands, so even a growth that isn't marked as still changing may later fall, or stop. By-products never return, one with a metal, Si or B but no C or H leaves no faster than its vapour pressure in that functional allows (where it isn't also a reactant, and the calculated solids and 100 Pa of O2 can make it up; RPBE's is often many powers of ten above the others', and can give false etching), and the face keeps its structure. In a cycle, residues stay on top and block the face, and a solid that their chemical potentials favour is only noted. The precursor was also run by itself, on the steps that all its cycles on this face share, and once more with its metal's carbides, nitrides, oxides and phosphides free to grow and one atomic layer of the film within reach. Any carbon of its own can also become graphite, with no barrier, in a third such run, and in no other. In those three its own O, and its N except on a nitride, are crowded as its other fragments are. No other solid has a surface of its own, so the model can miss the growth of an oxide that ends a real window. The cycles ended sooner only where they repeated exactly, or were very slow to integrate. Any others are marked as still changing if their deposit varied by over 5% plus 0.005 atoms a nm² in the last 30, unless they swing. A swing's mean can depend on the time steps. The metal and each calculated compound of the film's two elements can grow, with no barrier to nucleation or to mixing, though a bare metal atom reaches a compound only through its pure solid, and one atomic layer of the earlier film can react in each cycle, or in the whole of a reactant's run by itself. Many windows rest on that depth. Si or B that nothing takes up stays adsorbed, so its dose limits itself by assumption. Bare foreign adatoms that are under 1e-20 a site name no solid, unless the face also holds islands of them, or bare carbon chains.", "crowding": "A fragment's binding weakens as in DFT's layers of it, or of one with the same two or more atoms other than H, and steeply beyond the densest, which a small cell can make too sharp for a large ligand. Any other, and NH3, is raised by the layer's spreading pressure times its van der Waals footprint, and if it's volatile by at most its binding. Any attraction in DFT's layers is left out, unless single atoms gather into islands. A gas with a calculated vapour pressure counts as volatile above 1e-4 Pa, a sharp switch that can itself start or stop the growth. Only this cycle's own layers lend their curves, so another cycle on this face may crowd the same fragment differently. A molecule that may lie on top of the layer takes almost no room, so one that evaporates slowly can pile up past a layer. A metal complex's saddle is raised as its reactants are, and any other by the mean of its two sides. There are no hydrogen bonds between unlike species, so NH3 and H2O are hindered too much. In 5678 of our rev-vdW-DF2 calculations of a fragment or a saddle in a layer of another, made after this rule was chosen, the mean rise was 0.52 eV, and 0.80 eV by this rule, whose mean error was 0.50 eV (77% of the rises' mean size). 40% of those layers were of O, CO, Cl or F, and 75% on pure metals. A full layer can jam, since a step's products need their whole size in it, which can give a false lack of growth. Growth can be very sensitive to those sizes: making one residue 7% smaller cut one cycle's a hundredfold, and giving fragments that differ only in H their own sizes, in place of one, moved some onsets by over 200 K, in several functionals alike. The model also assumes that H crowds only H, that bare metal atoms crowd only each other, that a co-reactant's own O, N, halogen, Si, B, Al or Zn species crowd only each other (but for O beside a halide or oxide precursor), and that all the rest crowd each other. In DFT's layers those groups do crowd each other. The assumption stands in for a real layer's defects and for reactions on top of it, so the groups' amounts can add up to more than a real face holds. One further run has a single group. Where a layer was calculated in two cells, and its lone fragment binds more strongly in the wider one than in the narrower, that gain is left out, as is any smaller repulsion."}, "checks_against_measurements": ["This model missed our pass mark against published processes (70% of each outcome right, and temperatures within 50 K, better than guessing their median and 75% in order). So did an earlier version, whose cases guided its changes. It ran at its own doses, on flat faces, and is fitted to no case, but wasn't built blind to any. Growth counted, self-limited or not, at any temperature that the paper tried, unless one foreign solid stayed favoured. The figures are rev-vdW-DF2's. Its new cases are too few for a pass. Of 6 processes that grew the metal, it grew it in 3, but all of those are just old cases with one more dose. In 6 that grew an oxide or a nitride, it grew no metal, but nothing else either. For 7 precursors, its temperatures of decomposition were a mean 219 K from the published ones (42% of the absolute temperature; +162 K with its sign), or 120 K (23%; +40 K) if their carbon can become graphite, against 85 K for guessing their median. Many of the published ones are only upper bounds, and one is disputed. On the old cases, which are no test of the changes, it grew the metal in 19 of the 24 that did (RPBE in 4, and rev-vdW-DF2 in 2 if every adsorbate crowds every other), and wrongly in 3 of the 11 that didn't. It was off by 78 K (16%; +58 K) in 18 lowest reported temperatures of growth, against 47 K for guessing, and by 267 K (50%; +255 K) in 8 of decomposition, or 126 K (24%; +37 K) with graphite, against 86 K. Temperatures outside 50 to 650 °C count as those ends, and without graphite 9 of the 15 precursors didn't decompose below 650 °C. Most of the processes that grew the metal burn the ligands of Ru, Rh or Ir, and none confirms the model's growth from a chloride, or of a silicide or an aluminide.", "The model also missed our pass mark on published processes for Co, Cu, Ni, Pt, W and four nitrides, with no silicide or aluminide among them. They were listed beforehand, but the model was then changed after runs on closely related cycles, and a few weren't calculated. In rev-vdW-DF2 it grew the metal in 13 of 15 that did (7 if every adsorbate crowds every other, and 4 in RPBE), though two of those were only a Cu precursor's own decomposition. The count stayed at 13 until more of nitrogen's steps were added, which made it 14, but that came after these results had been seen, so the gain is no test. It grew the metal in just 2 of 12 more that had been set aside as poorer tests. It grew a conducting nitride in 2 of 10 that did, and only from 450 °C. Of 28 that gave an oxide, another nitride or nothing, it wrongly grew the conductor in 11 (4 with that crowding), and nothing in 14. With O₂ or O₃ as the only co-reactant, all 12 processes of Co, Cu, Ni and W really gave oxides, but it gave the metal in 7. It was off by a mean 122 K (23% of the absolute temperature; +89 K with its sign) in 11 lowest reported temperatures of growth, most of all on the nitrides, against 79 K for guessing their median. In 11 temperatures of decomposition, many only bounds and none on Cu or Ni, it was off by 264 K (51%; +264 K), or 135 K (26%; +84 K) with graphite, against 66 K. Those figures count as 650 °C the 2 that didn't grow below that, and the 7 that didn't decompose (1 with graphite).", "Against the tabulated enthalpies of 26 whole reactions of 12 precursors (halides, carbonyls and RuO₄), for each molecule of precursor, the mean absolute error was 1.57 eV (47% of the mean size) in rev-vdW-DF2, 1.59 (47%) in r²SCAN+rVV10, 1.94 (57%) in optB88-vdW and 1.76 (52%) in RPBE. Every one was too far uphill in every method, so the methods' spread doesn't show this error. VASP repeated three of them in all but RPBE, and was a further 0.05 to 0.36 eV uphill (2% to 13% of the error). In rev-vdW-DF2, 93 differences between them of over 0.3 eV (5.1 on average) were 15% off, and 95% had the right sign. So rev-vdW-DF2 missed our pass mark (0.5 eV and 15%). For 3 that burn two precursors' ligands, the mean absolute error was 5.53 eV (8.9% of the mean size) in rev-vdW-DF2, 4.46 (7.1%) in r²SCAN+rVV10, 5.67 (9.1%) in optB88-vdW and 4.88 (7.8%) in RPBE. So rev-vdW-DF2 missed our pass mark (the same).", "Against 15 barriers of small molecules on Ru, Rh, Ir and NiAl, derived from measurements (three are those of functionals that match molecular beams, one of them RPBE), the mean absolute error was 0.41 eV (46% of the mean size) in rev-vdW-DF2, 0.50 (55%) in r²SCAN+rVV10, 0.35 (39%) in optB88-vdW and 0.16 (18%) in RPBE. On average rev-vdW-DF2 put the 7 from the gas 0.56 eV (77%) too low, the 5 splittings on the surface 0.29 eV (31%) too low and the 3 recombinations 0.28 eV (22%) too high. In rev-vdW-DF2, 29 differences between them of over 0.2 eV (0.87 on average) were 58% off, and 86% had the right sign. So rev-vdW-DF2 missed our pass mark (0.2 eV and 25%, with differences under 50% off and 85% right in sign). RPBE met it. Trends between faces are barely tested. No measured case had a halogen, a precursor or a large ligand, or was on Mo or a silicide.", "Against 9 binding energies of H, O and small molecules on Ru, Rh and Ir, derived from measurements, the mean absolute error was 0.33 eV (29% of the mean size) in rev-vdW-DF2, 0.49 (43%) in r²SCAN+rVV10, 0.33 (29%) in optB88-vdW and 0.29 (25%) in RPBE. In rev-vdW-DF2, all of them were too strong. RPBE's error is mostly that of NH₃ and two alkanes, which it binds too weakly or not at all. In rev-vdW-DF2, 7 differences between them of over 0.2 eV (0.61 on average) were 25% off, and 100% had the right sign. So rev-vdW-DF2 missed our pass mark (0.2 eV and 25%, with differences under 50% off and 85% right in sign). Trends between faces are barely tested. No measured case had a halogen, a precursor or a large ligand, or was on Mo or a compound."], "this_network": {"fragments": 126, "steps": {"with a saddle": 185, "with no saddle on their lowest proposed path": 1, "with an estimated top": 5, "dropped, since a fragment of theirs falls apart by itself": 3, "left out for want of a value": 1}, "layers": 17, "left_out": ["SiCl* + H* → HCl* + Si*"]}, "how_steps_are_given": "Each functional's list is the reaction energy and the barrier (electronic, in eV), and log10 of the rate constant per second at 200, 300 and 400 °C. All are for the bare face, and count from reactants that lie apart, so crowding changes them. A rate is the constant times each reactant's coverage, and a landing's is for one site at its dose's pressure. The bonds and the prefactor are rev-vdW-DF2's, and the prefactor goes with the electronic barrier at 300 °C. The lists of fastest steps rank only scissions, chosen transfers and desorption, and not additions or most other reverse steps, which may be faster.", "cycle": {"simulation": "rev-vdW-DF2's at 400 °C", "outcome": "no growth of HfSi, with solid HfO2 favoured", "route": "A closed route for one unit of film, which doesn't run at any useful rate. It's pieced together from the commonest steps in any of that simulation's cycles, with a preference for taking up a co-reactant and for ordinary by-products. On balance this route takes up no H2.", "net": {"reaction": "Hf(CH3O)(MeCp)2(CH3)(g) + SiHCl3(g) → HfSi(s) + 2 cyclo[C(CH2)CHCHCHCH](g) + CO(g) + H2(g) + CH4(g) + 3 HCl(g)", "electronic energy, and free energy at 200, 300 and 400 °C with each gas at 1 bar, in eV": {"rev-vdW-DF2": [7.74, 3.13, 2.31, 1.48], "r²SCAN+rVV10": [8.55, 3.94, 3.11, 2.29], "optB88-vdW": [8.0, 3.39, 2.56, 1.74], "RPBE": [6.48, 1.88, 1.05, 0.23]}, "agreement": "The functionals agree on the sign at 300 °C, where they differ by up to 2.06 eV, or 91% of its mean size."}, "doses": [{"dose": "Hf(CH3O)(MeCp)2(CH3)", "sum": "Hf(CH3O)(MeCp)2(CH3)(g) → Hf(cyclo[C(CH2)CHCHCHCH])* + cyclo[C(CH2)CHCHCHCH](g) + CO(g) + 2 H2(g) + CH4(g)", "steps": [{"step": "Hf(CH3O)(MeCp)2(CH3)(g) → Hf(CH3O)(MeCp)2(CH3)*", "rev-vdW-DF2": [-1.9, 0.0, 3.6, 3.6, 3.5], "r²SCAN+rVV10": [-2.08, 0.0, 3.6, 3.6, 3.5], "optB88-vdW": [-2.05, 0.0, 3.6, 3.6, 3.5], "RPBE": [0.29, 0.29, -8.7, -8.0, -7.4]}, {"step": "Hf(CH3O)(MeCp)2(CH3)* → Hf(MeCp)2(CH3)* + CH3O*", "note": "Its top is the highest of several saddles.", "rev-vdW-DF2": [-0.1, 0.37, 8.8, 9.4, 9.9], "r²SCAN+rVV10": [0.01, 0.38, 8.6, 9.3, 9.7], "optB88-vdW": [0.05, 0.38, 8.6, 9.3, 9.8], "RPBE": [0.04, 0.44, 7.9, 8.7, 9.3], "bonds_at_the_saddle": "Hf–O 3.04 Å", "log10_prefactor": 12.6}, {"step": "Hf(MeCp)2(CH3)* → Hf(MeCp)(CH3)* + (MeCp)*", "rev-vdW-DF2": [-0.48, 0.35, 9.2, 9.8, 10.3], "r²SCAN+rVV10": [-0.41, 0.37, 9.0, 9.7, 10.2], "optB88-vdW": [-0.46, 0.31, 9.6, 10.2, 10.6], "RPBE": [-0.84, 0.3, 9.8, 10.3, 10.7], "bonds_at_the_saddle": "Hf–C 2.85 Å", "log10_prefactor": 12.9}, {"step": "Hf(MeCp)(CH3)* → Hf(MeCp)* + CH3*", "rev-vdW-DF2": [0.99, 1.41, -1.7, 0.9, 2.7], "r²SCAN+rVV10": [1.12, 1.6, -3.7, -0.7, 1.3], "optB88-vdW": [1.05, 1.39, -1.5, 1.1, 2.9], "RPBE": [1.06, 1.38, -1.4, 1.2, 3.0], "bonds_at_the_saddle": "Hf–C 3.91 Å", "log10_prefactor": 13.3}, {"step": "Hf(MeCp)* → Hf(cyclo[C(CH2)CHCHCHCH])* + H*", "rev-vdW-DF2": [0.05, 0.71, 6.0, 7.0, 7.8], "r²SCAN+rVV10": [-0.01, 0.73, 5.8, 6.9, 7.6], "optB88-vdW": [0.08, 0.77, 5.4, 6.5, 7.4], "RPBE": [0.21, 0.97, 3.2, 4.7, 5.8], "bonds_at_the_saddle": "C–H 1.64 Å", "log10_prefactor": 13.3}, {"step": "(MeCp)* → cyclo[C(CH2)CHCHCHCH]* + H*", "rev-vdW-DF2": [0.27, 1.03, 2.9, 4.5, 5.7], "r²SCAN+rVV10": [0.28, 1.1, 2.1, 3.9, 5.1], "optB88-vdW": [0.34, 1.11, 2.0, 3.8, 5.1], "RPBE": [0.5, 1.3, 0.0, 2.2, 3.7], "bonds_at_the_saddle": "C–H 1.70 Å", "log10_prefactor": 13.6}, {"step": "cyclo[C(CH2)CHCHCHCH]* → cyclo[C(CH2)CHCHCHCH](g)", "rev-vdW-DF2": [2.49, 2.49, -7.2, -2.7, 0.4], "r²SCAN+rVV10": [2.63, 2.63, -8.7, -4.0, -0.7], "optB88-vdW": [2.45, 2.45, -6.8, -2.4, 0.7], "RPBE": [1.21, 1.21, 6.4, 8.5, 10.0], "log10_prefactor": 19.2}, {"step": "CH3O* → HCHO* + H*", "rev-vdW-DF2": [0.56, 1.4, -1.4, 0.8, 2.5], "r²SCAN+rVV10": [0.54, 1.48, -2.3, 0.1, 1.9], "optB88-vdW": [0.67, 1.49, -2.4, 0.0, 1.8], "RPBE": [0.94, 1.83, -6.1, -3.0, -0.8], "bonds_at_the_saddle": "C–H 1.71 Å", "log10_prefactor": 13.1}, {"step": "HCHO* → HCO* + H*", "rev-vdW-DF2": [0.21, 0.77, 6.5, 7.7, 8.6], "r²SCAN+rVV10": [0.25, 0.86, 5.5, 6.9, 7.9], "optB88-vdW": [0.24, 0.79, 6.2, 7.5, 8.4], "RPBE": [0.33, 0.85, 5.6, 7.0, 8.0], "bonds_at_the_saddle": "C–H 1.72 Å", "log10_prefactor": 14.4}, {"step": "HCO* → CO* + H*", "rev-vdW-DF2": [0.21, 0.62, 7.9, 8.9, 9.6], "r²SCAN+rVV10": [0.24, 0.68, 7.3, 8.4, 9.2], "optB88-vdW": [0.22, 0.67, 7.4, 8.5, 9.3], "RPBE": [0.24, 0.64, 7.7, 8.7, 9.5], "bonds_at_the_saddle": "C–H 1.50 Å", "log10_prefactor": 14.4}, {"step": "CO* → CO(g)", "rev-vdW-DF2": [1.43, 1.43, 1.8, 4.3, 6.0], "r²SCAN+rVV10": [1.51, 1.51, 0.9, 3.6, 5.4], "optB88-vdW": [1.39, 1.39, 2.2, 4.6, 6.3], "RPBE": [0.83, 0.83, 8.2, 9.6, 10.5], "log10_prefactor": 16.9}, {"step": "CH3* + H* → CH4*", "rev-vdW-DF2": [-0.56, 0.55, 8.2, 9.2, 10.0], "r²SCAN+rVV10": [-0.59, 0.57, 8.0, 9.0, 9.8], "optB88-vdW": [-0.64, 0.49, 8.8, 9.7, 10.4], "RPBE": [-0.9, 0.29, 10.9, 11.5, 11.9], "bonds_at_the_saddle": "C–H 1.72 Å", "log10_prefactor": 14.1}, {"step": "CH4* → CH4(g)", "rev-vdW-DF2": [0.3, 0.3, 11.5, 11.9, 12.1], "r²SCAN+rVV10": [0.36, 0.36, 10.8, 11.3, 11.6], "optB88-vdW": [0.32, 0.32, 11.3, 11.7, 12.0], "RPBE": [-0.07, 0.0, 13.0, 13.1, 13.1], "log10_prefactor": 14.5}, {"step": "2 H* → H2*", "times": "2", "rev-vdW-DF2": [0.09, 0.67, 6.5, 7.7, 8.6], "r²SCAN+rVV10": [0.1, 0.71, 6.1, 7.4, 8.3], "optB88-vdW": [0.05, 0.66, 6.6, 7.8, 8.6], "RPBE": [-0.03, 0.62, 7.1, 8.2, 9.0], "bonds_at_the_saddle": "H–H 1.29 Å", "log10_prefactor": 13.6}, {"step": "H2* → H2(g)", "times": "2", "rev-vdW-DF2": [0.38, 0.38, 11.0, 11.6, 11.9], "r²SCAN+rVV10": [0.44, 0.44, 10.4, 11.1, 11.5], "optB88-vdW": [0.37, 0.37, 11.2, 11.7, 12.1], "RPBE": [0.18, 0.18, 13.0, 13.1, 13.1], "log10_prefactor": 14.9}]}, {"dose": "SiHCl3", "sum": "Hf5Si4(s) + SiHCl3(g) → 5 HfSi(s) + HCl(g) + 2 Cl*", "steps": [{"step": "SiHCl3(g) → SiHCl3*", "rev-vdW-DF2": [-1.71, 0.0, 4.8, 4.8, 4.8], "r²SCAN+rVV10": [-1.72, 0.0, 4.8, 4.8, 4.8], "optB88-vdW": [-1.68, 0.0, 4.8, 4.8, 4.8], "RPBE": [-0.52, 0.0, 4.8, 4.8, 4.8]}, {"step": "SiHCl3* → SiCl3* + H*", "rev-vdW-DF2": [-0.38, 0.01, 12.6, 12.6, 12.6], "r²SCAN+rVV10": [-0.31, 0.02, 12.5, 12.5, 12.5], "optB88-vdW": [-0.41, 0.01, 12.6, 12.6, 12.6], "RPBE": [-0.37, 0.01, 12.6, 12.6, 12.6], "bonds_at_the_saddle": "Si–H 1.78 Å", "log10_prefactor": 12.7}, {"step": "SiCl3* → SiCl2* + Cl*", "rev-vdW-DF2": [-0.35, 0.08, 12.0, 12.1, 12.2], "r²SCAN+rVV10": [-0.3, 0.12, 11.6, 11.8, 12.0], "optB88-vdW": [-0.35, 0.07, 12.1, 12.2, 12.3], "RPBE": [-0.27, 0.07, 12.1, 12.3, 12.3], "bonds_at_the_saddle": "Si–Cl 2.87 Å", "log10_prefactor": 12.8}, {"step": "SiCl2* → SiCl* + Cl*", "rev-vdW-DF2": [-0.29, 0.1, 11.8, 12.0, 12.1], "r²SCAN+rVV10": [-0.3, 0.17, 11.0, 11.3, 11.5], "optB88-vdW": [-0.36, 0.06, 12.1, 12.3, 12.4], "RPBE": [-0.42, 0.11, 11.7, 11.9, 12.0], "bonds_at_the_saddle": "Si–Cl 2.88 Å", "log10_prefactor": 12.8}, {"step": "SiCl* → Cl* + Si*", "rev-vdW-DF2": [-0.46, 0.15, 11.3, 11.6, 11.8], "r²SCAN+rVV10": [-0.58, 0.17, 11.1, 11.4, 11.6], "optB88-vdW": [-0.44, 0.18, 11.0, 11.3, 11.5], "RPBE": [-0.55, 0.18, 10.9, 11.3, 11.5], "bonds_at_the_saddle": "Si–Cl 2.59 Å", "log10_prefactor": 12.9}, {"step": "Hf5Si4(s) + Si* → 5 HfSi(s)", "reaction_energy_eV": {"rev-vdW-DF2": -1.03, "r²SCAN+rVV10": -1.21, "optB88-vdW": -0.96, "RPBE": -1.03}}, {"step": "Cl* + H* → HCl(g)", "note": "No minimum was found for HCl*, whose pieces stand for it.", "rev-vdW-DF2": [1.99, 1.99, -5.9, -2.2, 0.3], "r²SCAN+rVV10": [2.1, 2.1, -7.0, -3.1, -0.4], "optB88-vdW": [2.07, 2.07, -6.7, -2.9, -0.2], "RPBE": [1.53, 1.53, -0.9, 1.9, 3.8], "log10_prefactor": 15.3}]}, {"dose": "H2", "sum": "4 HfSi(s) + Hf(cyclo[C(CH2)CHCHCHCH])* + H2(g) + 2 Cl* → Hf5Si4(s) + cyclo[C(CH2)CHCHCHCH](g) + 2 HCl(g)", "steps": [{"step": "H2(g) → H2*", "rev-vdW-DF2": [-0.38, 0.0, 5.8, 5.7, 5.7], "r²SCAN+rVV10": [-0.44, 0.0, 5.8, 5.7, 5.7], "optB88-vdW": [-0.37, 0.0, 5.8, 5.7, 5.7], "RPBE": [-0.18, 0.0, 5.5, 5.4, 5.4]}, {"step": "H2* → 2 H*", "rev-vdW-DF2": [-0.09, 0.58, 7.4, 8.3, 8.9], "r²SCAN+rVV10": [-0.1, 0.61, 7.2, 8.1, 8.7], "optB88-vdW": [-0.05, 0.62, 7.1, 8.0, 8.7], "RPBE": [0.03, 0.65, 6.7, 7.7, 8.4], "bonds_at_the_saddle": "H–H 1.29 Å", "log10_prefactor": 13.4}, {"step": "Hf(cyclo[C(CH2)CHCHCHCH])* + H* → Hf(MeCp)*", "rev-vdW-DF2": [-0.05, 0.66, 6.2, 7.4, 8.3], "r²SCAN+rVV10": [0.01, 0.74, 5.4, 6.7, 7.7], "optB88-vdW": [-0.08, 0.69, 5.9, 7.2, 8.1], "RPBE": [-0.21, 0.76, 5.2, 6.6, 7.6], "bonds_at_the_saddle": "C–H 1.64 Å", "log10_prefactor": 13.2}, {"step": "Hf(MeCp)* → Hf* + (MeCp)*", "rev-vdW-DF2": [1.47, 2.0, -8.2, -4.5, -1.9], "r²SCAN+rVV10": [1.81, 2.29, -11.3, -7.1, -4.1], "optB88-vdW": [1.44, 1.93, -7.4, -3.9, -1.4], "RPBE": [1.75, 2.21, -10.4, -6.3, -3.5], "bonds_at_the_saddle": "Hf–C 3.35 Å", "log10_prefactor": 13.1}, {"step": "(MeCp)* → cyclo[C(CH2)CHCHCHCH]* + H*", "values": "as above"}, {"step": "cyclo[C(CH2)CHCHCHCH]* → cyclo[C(CH2)CHCHCHCH](g)", "values": "as above"}, {"step": "Cl* + H* → HCl(g)", "times": "2", "values": "as above"}, {"step": "Hf* → Hf(s)", "reaction_energy_eV": {"rev-vdW-DF2": -1.46, "r²SCAN+rVV10": -1.71, "optB88-vdW": -1.49, "RPBE": -1.51}}, {"step": "5 HfSi(s) → Hf5Si4(s) + Si*", "times": "4/5", "reaction_energy_eV": {"rev-vdW-DF2": 1.03, "r²SCAN+rVV10": 1.21, "optB88-vdW": 0.96, "RPBE": 1.03}}, {"step": "5/4 Hf(s) + Si* → 1/4 Hf5Si4(s)", "times": "4/5", "reaction_energy_eV": {"rev-vdW-DF2": -1.92, "r²SCAN+rVV10": -2.13, "optB88-vdW": -1.88, "RPBE": -1.91}}]}]}, "competing_reactions": {"fastest_steps_of_each_reactant_and_ligand": {"Hf(CH3O)(MeCp)2(CH3)*": [{"step": "Hf(CH3O)(MeCp)2(CH3)* → Hf(MeCp)2(CH3)* + CH3O*", "values": "as above"}, {"step": "Hf(CH3O)(MeCp)2(CH3)* → Hf(CH3O)(MeCp)2* + CH3*", "rev-vdW-DF2": [-0.28, 0.63, 6.4, 7.6, 8.4], "r²SCAN+rVV10": [-0.27, 0.65, 6.3, 7.5, 8.3], "optB88-vdW": [-0.16, 0.63, 6.5, 7.6, 8.5], "RPBE": [-0.06, 0.69, 5.8, 7.1, 8.0], "bonds_at_the_saddle": "Hf–C 2.87 Å", "log10_prefactor": 13.2}, {"step": "Hf(CH3O)(MeCp)2(CH3)* → Hf(CH3O)(MeCp)(CH3)* + (MeCp)*", "note": "Its top is the highest of several saddles.", "rev-vdW-DF2": [-1.18, 0.99, 5.1, 6.8, 7.9], "r²SCAN+rVV10": [-1.12, 1.06, 4.3, 6.1, 7.4], "optB88-vdW": [-1.06, 0.94, 5.5, 7.1, 8.3], "RPBE": [-1.05, 1.01, 4.9, 6.6, 7.8], "bonds_at_the_saddle": "Hf–C 3.22 Å", "log10_prefactor": 15.5}, {"step": "Hf(CH3O)(MeCp)2(CH3)* → Hf(CH3O)(MeCp)2(CH3)(g)", "rev-vdW-DF2": [1.9, 1.9, 2.0, 5.3, 7.7], "r²SCAN+rVV10": [2.08, 2.08, 0.1, 3.8, 6.3], "optB88-vdW": [2.05, 2.05, 0.4, 4.1, 6.6], "RPBE": [-0.29, 0.0, 13.0, 13.1, 13.1], "log10_prefactor": 22.1}], "SiHCl3*": [{"step": "SiHCl3* → SiCl3* + H*", "values": "as above"}, {"step": "SiHCl3* → SiHCl2* + Cl*", "rev-vdW-DF2": [-0.91, 0.09, 11.4, 11.5, 11.7], "r²SCAN+rVV10": [-0.88, 0.16, 10.6, 10.9, 11.1], "optB88-vdW": [-1.02, 0.05, 11.8, 11.9, 12.0], "RPBE": [-0.94, 0.07, 11.5, 11.7, 11.8], "bonds_at_the_saddle": "Si–Cl 2.90 Å", "log10_prefactor": 12.3}, {"step": "SiHCl3* → SiHCl3(g)", "rev-vdW-DF2": [1.71, 1.71, -1.2, 1.9, 4.0], "r²SCAN+rVV10": [1.72, 1.72, -1.2, 1.8, 4.0], "optB88-vdW": [1.68, 1.68, -0.9, 2.1, 4.2], "RPBE": [0.52, 0.52, 11.5, 12.4, 12.9], "log10_prefactor": 16.9}], "H2*": [{"step": "H2* → H2(g)", "values": "as above"}, {"step": "H2* → 2 H*", "values": "as above"}], "CH3*": [{"step": "CH3* → CH2* + H*", "rev-vdW-DF2": [-0.16, 0.82, 5.8, 7.1, 8.0], "r²SCAN+rVV10": [-0.17, 0.91, 4.8, 6.3, 7.3], "optB88-vdW": [-0.16, 0.85, 5.5, 6.8, 7.8], "RPBE": [-0.04, 0.89, 5.0, 6.4, 7.4], "bonds_at_the_saddle": "C–H 1.71 Å", "log10_prefactor": 14.3}, {"step": "CH3* → CH3(g)", "rev-vdW-DF2": [1.97, 1.97, -3.1, 0.3, 2.7], "r²SCAN+rVV10": [1.85, 1.85, -1.8, 1.4, 3.6], "optB88-vdW": [1.88, 1.88, -2.2, 1.1, 3.4], "RPBE": [1.33, 1.33, 3.6, 5.9, 7.5], "log10_prefactor": 17.6}], "(MeCp)*": [{"step": "(MeCp)* → cyclo[C(CH2)CHCHCHCH]* + H*", "values": "as above"}], "CH3O*": [{"step": "CH3O* → CH3* + O*", "rev-vdW-DF2": [-0.91, 1.31, -0.5, 1.8, 3.5], "r²SCAN+rVV10": [-1.04, 1.29, -0.2, 2.1, 3.7], "optB88-vdW": [-0.85, 1.32, -0.5, 1.8, 3.4], "RPBE": [-0.4, 1.66, -4.2, -1.2, 0.9], "bonds_at_the_saddle": "C–O 1.96 Å", "log10_prefactor": 13.4}, {"step": "CH3O* → HCHO* + H*", "values": "as above"}]}, "the_precursor_alone": {"about": "One dose and purge of the precursor on the clean face at 400 °C, in rev-vdW-DF2's simulation.", "gases_given_off_less_taken_up_per_nm2": {"H2(g)": 5.7, "Hf(CH3O)(MeCp)2(CH3)(g)": -1.1, "CO(g)": 0.28, "CH4(g)": 0.14, "cyclo[C(CH2)CHCHCHCH](g)": 0.015}, "left_on_each_nm2": {"Hf(cyclo[C(CH2)CHCHCHCH])*": 1.1, "CCHC*": 1.1, "O*": 0.79, "CHCHCCHC*": 0.5, "C2*": 0.43, "CCHCC*": 0.35}, "one_of_its_routes": "Hf(CH3O)(MeCp)2(CH3)(g) → Hf(cyclo[C(CH2)CHCHCHCH])* + CHCHCCHC* + 2/3 CCHC* + 31/6 H2(g) + 1/2 C2* + O*", "steps": [{"step": "Hf(CH3O)(MeCp)2(CH3)(g) → Hf(CH3O)(MeCp)2(CH3)*", "values": "as above"}, {"step": "Hf(CH3O)(MeCp)2(CH3)* → Hf(MeCp)2(CH3)* + CH3O*", "values": "as above"}, {"step": "Hf(MeCp)2(CH3)* → Hf(MeCp)(CH3)* + (MeCp)*", "values": "as above"}, {"step": "(MeCp)* → cyclo[C(CH2)CHCHCHCH]* + H*", "values": "as above"}, {"step": "cyclo[C(CH2)CHCHCHCH]* → cyclo[C(CH)CHCHCHCH]* + H*", "rev-vdW-DF2": [0.43, 1.11, 2.5, 4.4, 5.6], "r²SCAN+rVV10": [0.44, 1.18, 1.8, 3.7, 5.1], "optB88-vdW": [0.49, 1.2, 1.6, 3.6, 5.0], "RPBE": [0.7, 1.33, 0.2, 2.4, 4.0], "bonds_at_the_saddle": "C–H 1.60 Å", "log10_prefactor": 14.1}, {"step": "cyclo[C(CH)CHCHCHCH]* → cyclo[C(C)CHCHCHCH]* + H*", "rev-vdW-DF2": [0.24, 0.8, 5.8, 7.0, 8.0], "r²SCAN+rVV10": [0.26, 0.87, 5.0, 6.4, 7.4], "optB88-vdW": [0.23, 0.83, 5.5, 6.8, 7.8], "RPBE": [0.3, 0.86, 5.2, 6.6, 7.6], "bonds_at_the_saddle": "C–H 1.67 Å", "log10_prefactor": 14.1}, {"step": "cyclo[C(C)CHCHCHCH]* → CHCHC(C)CHCH*", "rev-vdW-DF2": [0.5, 1.36, 0.1, 2.4, 4.0], "r²SCAN+rVV10": [0.45, 1.39, -0.2, 2.1, 3.8], "optB88-vdW": [0.57, 1.47, -1.0, 1.4, 3.2], "RPBE": [0.75, 1.65, -2.9, -0.1, 1.9], "bonds_at_the_saddle": "C–C 2.21 Å", "log10_prefactor": 14.3}, {"step": "CHCHC(C)CHCH* → CHCHCCHCH* + C*", "rev-vdW-DF2": [0.15, 0.8, 4.9, 6.3, 7.4], "r²SCAN+rVV10": [0.25, 0.93, 3.5, 5.2, 6.4], "optB88-vdW": [0.07, 0.76, 5.3, 6.7, 7.7], "RPBE": [0.37, 0.92, 3.6, 5.3, 6.5], "bonds_at_the_saddle": "C–C 1.84 Å", "log10_prefactor": 13.4}, {"step": "CHCHCCHCH* → CHCHCCHC* + H*", "rev-vdW-DF2": [0.15, 0.97, 3.9, 5.5, 6.7], "r²SCAN+rVV10": [0.18, 1.02, 3.4, 5.1, 6.3], "optB88-vdW": [0.18, 1.04, 3.3, 5.0, 6.2], "RPBE": [0.18, 1.05, 3.1, 4.8, 6.0], "bonds_at_the_saddle": "C–H 1.68 Å", "log10_prefactor": 14.1}, {"step": "2 C* → C2*", "times": "1/2", "rev-vdW-DF2": [-0.84, 0.83, 4.7, 6.2, 7.3], "r²SCAN+rVV10": [-1.08, 0.84, 4.5, 6.1, 7.2], "optB88-vdW": [-0.7, 0.85, 4.5, 6.1, 7.1], "RPBE": [-1.08, 0.67, 6.4, 7.6, 8.4], "bonds_at_the_saddle": "C–C 2.42 Å", "log10_prefactor": 13.5}, {"step": "Hf(MeCp)(CH3)* + CH3O* → Hf(CH3O)(MeCp)(CH3)*", "rev-vdW-DF2": [-0.6, 0.68, 4.4, 5.7, 6.5], "r²SCAN+rVV10": [-0.71, 0.7, 4.2, 5.4, 6.3], "optB88-vdW": [-0.64, 0.68, 4.4, 5.6, 6.5], "RPBE": [-0.25, 1.09, 0.1, 2.0, 3.4], "bonds_at_the_saddle": "Hf–O 3.09 Å", "log10_prefactor": 11.6}, {"step": "Hf(CH3O)(MeCp)(CH3)* → Hf(CH3O)(MeCp)* + CH3*", "rev-vdW-DF2": [0.54, 0.9, 3.5, 5.1, 6.3], "r²SCAN+rVV10": [0.62, 1.02, 2.2, 4.1, 5.4], "optB88-vdW": [0.64, 0.94, 3.1, 4.8, 6.0], "RPBE": [0.54, 0.98, 2.6, 4.4, 5.7], "bonds_at_the_saddle": "Hf–C 3.27 Å", "log10_prefactor": 13.1}, {"step": "Hf(CH3O)(MeCp)* → Hf(MeCp)* + CH3O*", "rev-vdW-DF2": [1.05, 1.7, -4.9, -1.7, 0.6], "r²SCAN+rVV10": [1.22, 1.9, -6.9, -3.4, -0.9], "optB88-vdW": [1.05, 1.68, -4.6, -1.4, 0.8], "RPBE": [0.77, 1.55, -3.2, -0.3, 1.7], "bonds_at_the_saddle": "Hf–O 4.12 Å", "log10_prefactor": 13.3}, {"step": "Hf(MeCp)* → Hf(cyclo[C(CH2)CHCHCHCH])* + H*", "values": "as above"}, {"step": "CH3O* → CH3* + O*", "values": "as above"}, {"step": "CH3* → CH2* + H*", "times": "2", "values": "as above"}, {"step": "CH2* → CH* + H*", "times": "2", "rev-vdW-DF2": [0.26, 0.97, 3.9, 5.5, 6.6], "r²SCAN+rVV10": [0.28, 1.06, 2.9, 4.7, 6.0], "optB88-vdW": [0.25, 1.0, 3.5, 5.2, 6.4], "RPBE": [0.31, 0.99, 3.6, 5.3, 6.5], "bonds_at_the_saddle": "C–H 1.73 Å", "log10_prefactor": 14.0}, {"step": "2 CH* → C2H2*", "times": "2/3", "rev-vdW-DF2": [-0.03, 1.25, -0.3, 2.0, 3.6], "r²SCAN+rVV10": [0.04, 1.36, -1.5, 1.1, 2.8], "optB88-vdW": [0.06, 1.3, -0.9, 1.5, 3.2], "RPBE": [0.01, 1.3, -0.9, 1.6, 3.3], "bonds_at_the_saddle": "C–C 2.31 Å", "log10_prefactor": 13.0}, {"step": "C2H2* → CHC* + H*", "times": "2/3", "rev-vdW-DF2": [0.55, 1.28, 1.8, 3.9, 5.4], "r²SCAN+rVV10": [0.55, 1.44, 0.1, 2.5, 4.2], "optB88-vdW": [0.54, 1.22, 2.5, 4.5, 5.9], "RPBE": [0.58, 1.33, 1.2, 3.4, 5.0], "bonds_at_the_saddle": "C–H 2.06 Å", "log10_prefactor": 15.2}, {"step": "CHC* + CH* → CHCHC*", "times": "2/3", "rev-vdW-DF2": [-0.7, 0.97, 2.8, 4.6, 5.9], "r²SCAN+rVV10": [-0.64, 1.12, 1.2, 3.3, 4.8], "optB88-vdW": [-0.69, 0.97, 2.8, 4.6, 5.9], "RPBE": [-0.67, 0.95, 3.0, 4.8, 6.1], "bonds_at_the_saddle": "C–C 2.09 Å", "log10_prefactor": 13.2}, {"step": "CHCHC* → CCHC* + H*", "times": "2/3", "rev-vdW-DF2": [0.61, 1.24, 1.4, 3.4, 4.9], "r²SCAN+rVV10": [0.67, 1.32, 0.6, 2.8, 4.4], "optB88-vdW": [0.61, 1.28, 0.9, 3.1, 4.6], "RPBE": [0.65, 1.25, 1.3, 3.4, 4.9], "bonds_at_the_saddle": "C–H 1.62 Å", "log10_prefactor": 14.4}, {"step": "2 H* → H2*", "times": "31/6", "values": "as above"}, {"step": "H2* → H2(g)", "times": "31/6", "values": "as above"}]}, "by_thermodynamics": {"about": "Each reactant's most favourable overall reaction by itself or with the film, whatever its rate, among the calculated solids and this network's gases, by rev-vdW-DF2's free energy at 300 °C.", "Hf(CH3O)(MeCp)2(CH3)": {"reaction": "27 HfSi(s) + Hf(CH3O)(MeCp)2(CH3)(g) → 27/2 HfSi2(s) + 1/2 HfO2(s) + 14 HfC(s) + 10 H2(g)", "electronic energy, and free energy at 200, 300 and 400 °C with each gas at 1 bar, in eV": {"rev-vdW-DF2": [-8.3, -15.6, -16.57, -17.59], "r²SCAN+rVV10": [-7.45, -14.75, -15.72, -16.74], "optB88-vdW": [-9.36, -16.67, -17.63, -18.65], "RPBE": [-2.41, -9.72, -10.68, -11.7]}, "agreement": "The functionals agree on the sign at 300 °C, where they differ by up to 6.95 eV, or 46% of its mean size."}, "SiHCl3": {"reaction": "5/2 HfSi(s) + SiHCl3(g) → 7/4 HfSi2(s) + 3/4 HfCl4(g) + 1/2 H2(g)", "electronic energy, and free energy at 200, 300 and 400 °C with each gas at 1 bar, in eV": {"rev-vdW-DF2": [-0.91, -1.11, -1.15, -1.18], "r²SCAN+rVV10": [-0.71, -0.92, -0.95, -0.99], "optB88-vdW": [-0.93, -1.14, -1.17, -1.21], "RPBE": [-0.88, -1.08, -1.11, -1.15]}, "agreement": "The functionals agree on the sign at 300 °C, where they differ by up to 0.22 eV, or 20% of its mean size."}, "H2": "none"}, "decomposition_in_the_gas": {"method": "Single points in Gaussian bases in our DFT code, on PBE0-D3(BJ) structures, for the single steps that a search with the learned potential OrbMol-v2 found likeliest. Saddles have transition-state theory's rates, and bonds that break without one a ceiling, from rejoining at every collision. The rates are for 10 Pa of the vapour in 100 Pa of N2, and are forward ones alone, so less is lost where the products rejoin. Surfaces, chains and routes of several steps aren't counted, and can be far faster. Against 5 measured rates of silanes' and aluminium alkyls' eliminations at high pressure, the rates were off by a mean factor of 18.1 in ωB97M-V, 19.8 in PBE0-D3(BJ) and 86.0 in r²SCAN-D4. As free-energy barriers, in ωB97M-V, 8 differences between them of over 0.2 eV (0.68 on average) were 29% off, and 100% had the right sign. So ωB97M-V missed our pass mark (tenfold, with differences under 50% off and 85% right in sign). No transition metal's rate was checked, nor the slowing at low pressure. These rates aren't in the simulation.", "Hf(CH3O)(MeCp)2(CH3)": {"fastest_at_400_°C": "Hf(CH3O)(MeCp)2(CH3) → Hf(HCHO)(MeCp)2 + CH4", "log10 of the calculated channels' forward rate per second at 200, 300 and 400 °C": {"ωB97M-V": [-6.5, -3.2, -0.9], "PBE0-D3(BJ)": [-4.5, -1.6, 0.5], "r²SCAN-D4": [-4.0, -1.2, 0.8], "ωB97M(2)": [-5.5, -2.4, -0.2]}}, "SiHCl3": {"fastest_at_400_°C": "SiHCl3 → SiCl2 + HCl", "log10 of the calculated channels' forward rate per second at 200, 300 and 400 °C": {"ωB97M-V": [-18.0, -12.5, -8.6], "PBE0-D3(BJ)": [-16.2, -11.0, -7.4], "r²SCAN-D4": [-15.6, -10.5, -7.0], "ωB97M(2)": [-18.8, -13.1, -9.2], "CCSD(T)": [-18.4, -12.8, -8.9]}}, "H2": {"fastest_at_400_°C": "H2 → 2 H", "log10 of a ceiling on the calculated channels' forward rate per second at 200, 300 and 400 °C": {"ωB97M-V": [-39.8, -31.6, -25.8], "PBE0-D3(BJ)": [-38.0, -30.1, -24.5], "r²SCAN-D4": [-39.4, -31.3, -25.6], "ωB97M(2)": [-39.8, -31.6, -25.8], "CCSD(T)": [-40.2, -31.9, -26.1]}}}}, "simulated_growth": {"about": "Simulated every 25 °C. Growth is the metal's atoms a nm² in the last cycle, and counts from 0.15. It's unlimited, as in chemical vapour deposition, if it's over 30 or if a dose of the precursor by itself still deposits over a quarter as much after 200 to 1,900 s of it, on the shared steps, which lack any traps or routes that this cycle's add. That deposit may then still be changing, by tenfold or more. What one reactant deposits otherwise is named at about that share, and etching is a net loss of the metal. Such rates assume an endless supply of gas. Self-limited growth needn't be saturated, since the cycle may clear the residues that stop a reactant by itself. A window is where growth is self-limited, the metal's share of the deposit is within 9 at.% of the film's, the precursor doesn't go on depositing with its residues, and no foreign solid is named. One is named only if it's favoured at the end of every dose (in unlimited growth, of the precursor's), among the elements and the incomplete set of compounds, nearly all binary, that were calculated. The face also has to hold over one atom a nm² of each of its foreign elements, even if only in whole ligands, so a solid may be favoured within a window too. Of several, the one that gains most for each of its atoms is named, though another may be more stable. All four functionals put every checked deposition from a halide, a carbonyl or RuO4 too far uphill, by about half of its enthalpy's mean size, so a lack of growth, or etching, may be false even where they agree.", "doubt": "The precursor's carbon has no sink in the model's main runs, so any that stays shuts the face, and limits the growth by assumption. A lack of deposition by the precursor alone, or a window's upper end, is therefore no sign that it's stable. In the other limit, if its carbon can also become graphite with no barrier, which may be too easy, the precursor alone first goes on depositing at 650 °C in rev-vdW-DF2. Only bare C atoms and chains become graphite, so any other fragments can jam the face, and delay that by over 100 K. ", "rev-vdW-DF2": {"outcomes": {"50 to 150 °C": "no growth of HfSi, with solid C favoured", "175 to 225 °C": "no growth of HfSi, with solid HfC favoured", "250 °C": "no growth of HfSi, with solid HfO2 favoured", "275 to 300 °C": "no growth of HfSi, with solid HfC favoured", "325 to 400 °C": "no growth of HfSi, with solid HfO2 favoured", "425 to 575 °C": "no growth of HfSi, with solid HfC favoured", "600 to 625 °C": "etching, with solid HfC favoured", "650 °C": "etching, with solid HfO2 favoured"}, "°C": [100, 150, 200, 250, 300, 350, 400], "Hf in a cycle": [0, 0, 0, 0, 0, 0, 0], "Si in a cycle": [0, 0, 0, 0, 0, 0, 0], "Hf from the precursor alone, with no sink for its carbon": [0, 0, 0, 0, 0, 0, 0], "Hf from the precursor alone, if its residues can form solids, and its carbon graphite, with no barrier": [0, 0, 0, 0, 0, 0, 0], "still_changing_in_the_last_cycle": "250 and 525 to 575 °C", "C left in broken ligands by its first dose": [5.8, 6.2, 7.4, 7.6, 8.4, 13, 14], "at_400_°C_where_the_cycles_give_no_growth": {"left_on_each_nm2": {"Cl*": 2.7, "Hf(cyclo[C(CH2)CHCHCHCH])*": 2.3, "O*": 1.8}, "most_limiting_step": "The face is still slowly filling with O, of which the doses remove less than they bring."}}, "r²SCAN+rVV10": {"outcomes": {"50 to 150 °C": "no growth of HfSi, with solid C favoured", "175 to 250 °C": "no growth of HfSi, with solid SiC favoured", "275 °C": "no growth of HfSi, with solid SiC favoured; a dose converts or removes nearly all of the main solid within reach, so the amounts may depend on that assumed depth", "300 to 350 °C": "no growth of HfSi, with solid HfO2 favoured; a dose converts or removes nearly all of the main solid within reach, so the amounts may depend on that assumed depth", "375 to 550 °C": "no growth of HfSi, with solid HfO2 favoured", "575 to 650 °C": "no growth of HfSi, with solid HfC favoured"}, "°C": [100, 150, 200, 250, 300, 350, 400], "Hf in a cycle": [0, 0, 0, 0, 0, 0, 0], "Si in a cycle": [0, 0, 0, 0, 0, 0, 0], "Hf from the precursor alone, with no sink for its carbon": [0, 0, 0, 0, 0, 0, 0], "Hf from the precursor alone, if its residues can form solids, and its carbon graphite, with no barrier": [0, 0, 0, 0, 0, 0, 0], "still_changing_in_the_last_cycle": "175 to 200 and 650 °C", "C left in broken ligands by its first dose": [4.0, 6.2, 6.4, 7.4, 7.5, 7.8, 11], "at_400_°C_where_the_cycles_give_no_growth": {"left_on_each_nm2": {"Cl*": 2.8, "Hf(cyclo[C(CH2)CHCHCHCH])*": 2.3, "O*": 2.2, "Si*": 0.75}, "most_limiting_step": "The face is still slowly filling with C and O, of which the doses remove less than they bring."}}, "optB88-vdW": {"outcomes": {"50 °C": "no growth of HfSi, with solid HfC favoured", "75 to 175 °C": "no growth of HfSi, with solid C favoured", "200 to 300 °C": "no growth of HfSi, with solid HfC favoured", "325 to 475 °C": "no growth of HfSi, with solid HfO2 favoured", "500 °C": "no growth of HfSi, with solid HfC favoured", "525 °C": "no growth of HfSi, with solid HfO2 favoured", "550 to 650 °C": "etching, with solid HfO2 favoured"}, "°C": [100, 150, 200, 250, 300, 350, 400], "Hf in a cycle": [0, 0, 0, 0, 0, 0, 0], "Si in a cycle": [0, 0, 0, 0, 0, 0, 0], "Hf from the precursor alone, with no sink for its carbon": [0, 0, 0, 0, 0, 0, 0], "Hf from the precursor alone, if its residues can form solids, and its carbon graphite, with no barrier": [0, 0, 0, 0, 0, 0, 0], "still_changing_in_the_last_cycle": "500 to 525 °C", "where_the_film_loses_almost_only_Si,_which_can't_last": "125 °C", "C left in broken ligands by its first dose": [2.7, 4.1, 4.5, 5.8, 7.5, 12, 15], "at_400_°C_where_the_cycles_give_no_growth": {"left_on_each_nm2": {"Cl*": 3.5, "O*": 2.2, "Hf(cyclo[C(CH2)CHCHCHCH])*": 2.2}, "most_limiting_step": "The face is still slowly filling with O, of which the doses remove less than they bring."}}, "RPBE": {"outcomes": {"50 to 250 °C": "no growth of HfSi", "275 to 300 °C": "no growth of HfSi; a dose converts or removes nearly all of the main solid within reach, so the amounts may depend on that assumed depth", "325 to 650 °C": "no growth of HfSi"}, "°C": [100, 150, 200, 250, 300, 350, 400], "Hf in a cycle": [0, 0, 0, 0, 0, 0, 0], "Si in a cycle": [0.023, 0.01, 0.036, 0.0076, 0, 0, 0], "Hf from the precursor alone, with no sink for its carbon": [0, 0, 0, 0, 0, 0, 0], "Hf from the precursor alone, if its residues can form solids, and its carbon graphite, with no barrier": [0, 0, 0, 0, 0, 0, 0], "still_changing_in_the_last_cycle": "100 to 275 °C", "C left in broken ligands by its first dose": [0, 0, 0, 0, 0, 0, 0], "at_400_°C_where_the_cycles_give_no_growth": {"left_on_each_nm2": {"Si*": 3.7}, "most_limiting_step": "None was confirmed. Making H2* → H2(g) ten times faster both ways raises the growth a few cycles later from -1e-07 to 2.7e-07, the most of 21 tried that pile up no residue, but that gain fades. Over the last 20 of 200 more cycles the mean growth is -3.5e-07 with that haste, and -1.8e-07 without. No other step was followed so long."}}, "rev-vdW-DF2, if every adsorbate crowds every other": {"50 to 75 °C": "no growth of HfSi, with solid HfCl3 favoured", "100 to 150 °C": "no growth of HfSi, with solid C favoured", "175 to 200 °C": "no growth of HfSi, with solid HfC favoured", "225 °C": "no growth of HfSi, with solid C favoured", "250 to 275 °C": "no growth of HfSi, with solid SiC favoured", "300 °C": "no growth of HfSi, with solid C favoured", "325 °C": "no growth of HfSi, with solid HfC favoured; a dose converts or removes nearly all of the main solid within reach, so the amounts may depend on that assumed depth", "350 to 450 °C": "no growth of HfSi, with solid HfO2 favoured", "475 to 550 °C": "no growth of HfSi, with solid HfC favoured", "575 °C": "no growth of HfSi, with solid HfO2 favoured", "600 to 625 °C": "no growth of HfSi, with solid HfC favoured", "650 °C": "self-limited growth, with solid HfO2 favoured"}, "rev-vdW-DF2, if a metal atom can join or leave the film with one halogen, as at a kink": {"50 to 150 °C": "no growth of HfSi, with solid C favoured", "175 to 225 °C": "no growth of HfSi, with solid HfC favoured", "250 °C": "no growth of HfSi, with solid HfO2 favoured", "275 to 300 °C": "no growth of HfSi, with solid HfC favoured", "325 °C": "no growth of HfSi, with solid HfO2 favoured", "350 to 450 °C": "etching, with solid HfO2 favoured", "475 °C": "etching, with solid HfC favoured; a dose converts or removes nearly all of the main solid within reach, so the amounts may depend on that assumed depth", "500 to 625 °C": "etching, with solid C favoured; a dose converts or removes nearly all of the main solid within reach, so the amounts may depend on that assumed depth", "650 °C": "etching, with solid HfO2 favoured; a dose converts or removes nearly all of the main solid within reach, so the amounts may depend on that assumed depth"}}, "one_simulated_cycle": {"about": "Cycle 100 of rev-vdW-DF2's simulation at 400 °C, on each nm². Only the largest amounts are given.", "doses": [{"dose": "Hf(CH3O)(MeCp)2(CH3)", "gases_given_off_less_taken_up": {}, "left_after_its_purge": {"Cl*": 2.7, "Hf(cyclo[C(CH2)CHCHCHCH])*": 2.3, "O*": 1.8}, "change_in_solids": {}}, {"dose": "SiHCl3", "gases_given_off_less_taken_up": {"SiHCl3(g)": -18000, "SiCl2(g)": 18000, "HCl(g)": 18000, "H2(g)": 2.8, "SiCl4(g)": 0.66, "SiH2Cl2(g)": 0.17}, "left_after_its_purge": {"Cl*": 7.2, "Hf(cyclo[C(CH2)CHCHCHCH])*": 2.3, "O*": 1.8}, "change_in_solids": {}}, {"dose": "H2", "gases_given_off_less_taken_up": {"HCl(g)": 4.5, "H2(g)": -2.3}, "left_after_its_purge": {"Cl*": 2.7, "Hf(cyclo[C(CH2)CHCHCHCH])*": 2.3, "O*": 1.8}, "change_in_solids": {}}]}, "simulated_window_up_to_400_°C": {"rev-vdW-DF2": "none", "r²SCAN+rVV10": "none", "optB88-vdW": "none", "RPBE": "none", "agreement": "No functional has one.", "rev-vdW-DF2, if every adsorbate crowds every other": "none", "rev-vdW-DF2, if the steps whose tops weren't found have no barrier": "none", "rev-vdW-DF2, if a metal atom can join or leave the film with one halogen, as at a kink": "none"}}